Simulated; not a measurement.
{"property": "capture of carriers at a defect's level", "host": "tetragonal SrTiO₃", "formula": "SrTiO3", "space_group": "I4/mcm", "defect": "Co on a site of Ti", "symbol": "Co_Ti", "level": "(0/-1)", "method": "Every value is calculated by DFT, and not measured, in our plane-wave PAW DFT code. Each is under its method's name: the screened hybrid HSE06; DD-r²SCAN, which is r²SCAN with a share of 1/ε∞ = 0.177 of unscreened exact exchange; the middle-range hybrid HISS; or plain r²SCAN, whose gap is too narrow. The cell has 130 sites, on r²SCAN's lattice, with one mean-value k-point and smooth cutoffs centred on 510 eV (HSE06 and HISS) and 540 eV (DD-r²SCAN and r²SCAN). Each charge's start came from a search of many sites, shapes and spins in r²SCAN and HSE06. HSE06 relaxed those starts. To find two states that a downhill path joins, one charge's structure is then given the other charge and relaxed. Each method relaxed both states at those spins, and followed each along the line through the minima, with closed shells kept unpolarised. Lower electronic states were searched for at both minima's structures, and not at the other points. The points take a looser SCF tolerance than the default, which moved a test's energy by under 0.2 meV. Where the carrier leaves its orbital on the defect, the difference of the two curves is extended as a straight line. Levels have Kumagai and Oba's correction (Phys. Rev. B 89, 195205), and count from that method's own band edges. The ions beyond the cell are added, as a second vibration that a point charge displaces, to the relaxation energies, Huang–Rhys factors, light, barriers and cross-sections. Cross-sections follow Alkauskas, Yan and Van de Walle (Phys. Rev. B 90, 075202), on each method's anharmonic curves. All take HSE06's electron–phonon coupling with the bands within 26 meV of the edge, uncorrected for the cell's charge, and a point charge's Sommerfeld factor at HSE06's harmonic mean mass. That analysis is by our own code. There is no spin–orbit coupling, dispersion term, vibrational entropy or narrowing of the gap by vibrations.", "lab_check": {"result": "This kind missed most of the marks that were set before it was compared with measurements. Only its levels passed. The figures are HSE06's, mostly for Si, Ge and GaN, and no gate oxide or silicon nitride was checked.", "levels": "Passed in HSE06 and DD-r²SCAN, and missed in the other two. 55 of 57 were found, and missed by 0.13 eV on average (10% of the gap), and by up to 0.67. DD-r²SCAN's missed by 0.13, HISS's by 0.18 and r²SCAN's by 0.28. Differences within a host missed by 0.14 eV, which is 90% of their mean size, though those over 0.2 eV had the right sign in 93% of pairs. The only three in oxides (Ga₂O₃ and ZnO) were all about 0.4 eV too shallow (34 to 71% of their depth). HSE06's gaps of GaN and AlN are 8% too narrow, and the other hybrids' 5 to 16% too wide. Oxides' gaps may be further off.", "relaxation_energies": "Missed. 20 were too large by 0.17 eV on average (53% of the measured mean), as an offset and not a factor, and the other hybrids' were larger still. In GaN about 0.07 eV of that comes from how the measured ones are defined. Changes within a host were good to 28%, and those over 0.1 eV had the right sign in 96% of pairs. Ten phonon energies were 37% too low, largely as they leave out the ions beyond the cell.", "light": "Missed. All 16 energies were too low, by 0.45 eV on average (17%; DD-r²SCAN's missed by 12% and HISS's by 11%) and by up to 1.3 in ZnO, though changes over 0.2 eV within a host all had the right sign. Ten widths in GaN were within 11% on average, but their order was unreliable.", "cross_sections": "Missed badly. 30 of 44 got a value. The 16 that release under three times their relaxation energy were off by a median factor of 10, and by up to 10⁵. The other 14 were off by a median factor of about 6,000, and by up to 10¹⁰ or more, nearly all too low, as were all 7 at attractive centres.", "barriers": "Missed. The cross-sections' own had a value for only 11, which missed by 0.02 eV on average, or as much as their size. Of the 16 classical barriers on the curves, 8 were under 0.1 eV, and the rest were 0.12 to 2.3 eV. So a high barrier or a small cross-section here doesn't show that the real capture is slow."}, "known_error": "A random sample, of 69 levels of 25 defects, was repeated in HSE06 in a cell about twice as large, at one k-point. In gaps over 2 eV the levels moved by 0.3% of the gap on average, the relaxation energies by 1.5% of their mean and the barriers by 5% of theirs. In narrower gaps those were 1.3%, 7% and 27%, the last mostly in a few cases. Cross-sections typically moved under twofold, but at worst by over 10⁵ (in Ge). By the later, fuller set of those repeats, about one in nine distances between the minima, and one in seven Huang–Rhys factors, moved by 10% or more. Searching 26 crossings in all coordinates changed their barriers by about 20% of their mean, and lowered 5 by over 0.1 eV. In a small cell, VASP's HSE06 repeated 172 sums of the two relaxation energies to 0.3% of their mean in the wider gaps, and to 0.5% in the narrower. In one more it ended in another electronic state, and was 55% higher. A barrier that rests on an extended curve is rough. Searching 47 defects again, with three times the random moves, found a state that was over 0.1 eV lower at 5 of their 154 stable charges (3%), all in oxides.", "definitions": "Q is the mass-weighted distance along the straight line from the higher charge's minimum (x = 0) to the lower's (x = 1). A charge's relaxation energy is its energy at the other's structure above its own minimum. Its phonon energy is from the cell's curvature along Q about that minimum, and its Huang–Rhys factor counts the phonons in its relaxation. A barrier on the curves is the least classical energy at which the two states meet, with the carrier at its band's edge. Tunnelling or a crossing off the line can make a real activation energy far lower, and a repulsive centre's field adds to it. Marcus's is (released − λ)²/4λ, for the mean relaxation energy λ, where the two are within twofold. A capture is inverted if it releases more than the final charge's relaxation energy. Light's energies are vertical ones, between the level and that band's edge. They're given where they lie in the gap and both charges keep the carrier on the defect, and don't show that it glows. A width is at half height, for a Gaussian. It takes one vibration along the line for all those in the cell, and so is narrower than they would give wherever soft and stiff ones both take part. A cross-section is for direct capture by many phonons alone, into one final structure, and is the coefficient over √(3kT/m), with the density-of-states mass. It leaves out capture through excited or hydrogen-like states, other vibrations, Auger capture and light, so a real one can be far larger. The carrier is taken to be in its band, though many oxides trap holes by themselves. A host's atom between the sites, with an empty site beside it, has sometimes just swung aside by about 1 Å, with its bonds whole. A small v is a vacancy.", "notes_with_values_in_HSE06_unless_they_name_another_method": ["This host has a very soft polar vibration, so its values depend more than most on the cell and the lattice.", "Some of these results are doubtful; see the notes after them."], "band_gap_eV": {"HSE06": 3.35, "DD-r²SCAN": 3.75, "HISS": 4.06, "r²SCAN": 2.3}, "level_above_valence_band_eV": {"HSE06": 1.13, "DD-r²SCAN": 1.33, "HISS": 1.24, "r²SCAN": 1.17}, "distance_between_the_minima_u½Å": {"HSE06": 2.24, "DD-r²SCAN": 3.01, "HISS": 2.48, "r²SCAN": 2.77}, "longest_move_of_an_atom_Å": {"HSE06": 0.22, "DD-r²SCAN": 0.19, "HISS": 0.24, "r²SCAN": 0.17}, "part_of_each_relaxation_energy_from_ions_beyond_the_cell_eV": 0.31, "states": [{"charge": 0, "net_spin_μB": 1, "structure_in_HSE06": "One Co lies on a 6-fold site of Ti, with 6 O at 1.85 to 1.95 Å.", "relaxation_energy_eV": {"HSE06": 1.08, "DD-r²SCAN": 1.08, "HISS": 1.15, "r²SCAN": 0.91}, "phonon_energy_meV": {"HSE06": 36, "DD-r²SCAN": 27, "HISS": 39, "r²SCAN": 32}, "Huang_Rhys_factor": {"HSE06": 24.0, "DD-r²SCAN": 32.0, "HISS": 25.0, "r²SCAN": 22.0}}, {"charge": -1, "net_spin_μB": 2, "structure_in_HSE06": "One Co lies on a 6-fold site of Ti, with 6 O at 1.91 to 2.08 Å.", "relaxation_energy_eV": {"HSE06": 1.16, "DD-r²SCAN": 1.23, "HISS": 1.5, "r²SCAN": 0.96}, "phonon_energy_meV": {"HSE06": 43, "DD-r²SCAN": 32, "HISS": 42, "r²SCAN": 35}, "Huang_Rhys_factor": {"HSE06": 23.0, "DD-r²SCAN": 32.0, "HISS": 31.0, "r²SCAN": 22.0}}], "electron_capture": {"reaction": "Co_Ti(0) + e⁻ → Co_Ti(-1)", "centre": "neutral", "energy_released_eV": {"HSE06": 2.22, "DD-r²SCAN": 2.42, "HISS": 2.82, "r²SCAN": 1.14}, "barrier_rests_on_an_extended_curve_in": "DD-r²SCAN, HISS and r²SCAN", "barrier_on_the_curves_eV": {"r²SCAN": 0.0}, "Marcus's_barrier_eV": {"HSE06": 0.27, "DD-r²SCAN": 0.35, "HISS": 0.42, "r²SCAN": 0.01}, "emitted_light_eV": {"HSE06": 1.07, "DD-r²SCAN": 1.2, "HISS": 1.32, "r²SCAN": 0.17}, "its_width_at_0_K_eV": {"HSE06": 0.56, "DD-r²SCAN": 0.55, "HISS": 0.65}, "absorbed_light_that_frees_the_carrier_eV": {"HSE06": 3.3, "DD-r²SCAN": 3.51, "HISS": 3.97, "r²SCAN": 2.05}, "doubts_on_the_cross_section": "With the coupling at Co_Ti(0) instead, HSE06 gives 1.4e-19 cm².", "direct_multiphonon_cross_section_at_300_K_cm²": {"HSE06": 4e-18, "DD-r²SCAN": 3.6e-18, "HISS": 1.4e-18, "r²SCAN": 3e-15}, "its_range_among_the_hybrids_in_decades": 0.5, "in_HSE06": {"coupling_eV_per_u½Å": 0.014, "coupling_taken_at": "Co_Ti(-1)", "Sommerfeld_factor_at_300_K": 1.0, "coefficient_at_300_K_cm³_per_s": 4.5e-11, "cross_section_cm²": {"150 K": 2.2e-18, "450 K": 8.6e-18}, "its_activation_energy_near_300_K_eV": 0.04}}, "hole_capture": {"reaction": "Co_Ti(-1) + h⁺ → Co_Ti(0)", "centre": "attractive", "energy_released_eV": {"HSE06": 1.13, "DD-r²SCAN": 1.33, "HISS": 1.24, "r²SCAN": 1.17}, "barrier_on_the_curves_eV": {"HSE06": 0.0, "DD-r²SCAN": 0.02, "HISS": 0.0, "r²SCAN": 0.02}, "Marcus's_barrier_eV": {"HSE06": 0.0, "DD-r²SCAN": 0.01, "HISS": 0.0, "r²SCAN": 0.01}, "emitted_light_eV": {"HSE06": 0.06, "DD-r²SCAN": 0.25, "HISS": 0.09, "r²SCAN": 0.25}, "absorbed_light_that_frees_the_carrier_eV": {"HSE06": 2.29, "DD-r²SCAN": 2.56, "HISS": 2.74, "r²SCAN": 2.13}, "doubts_on_the_cross_section": "An attractive centre often captures much faster through its hydrogen-like states.", "direct_multiphonon_cross_section_at_300_K_cm²": {"HSE06": 2.6e-15, "DD-r²SCAN": 3.2e-15, "HISS": 3e-15, "r²SCAN": 2.5e-15}, "its_range_among_the_hybrids_in_decades": 0.1, "in_HSE06": {"coupling_eV_per_u½Å": 0.011, "coupling_taken_at": "Co_Ti(0)", "Sommerfeld_factor_at_300_K": 1.3, "coefficient_at_300_K_cm³_per_s": 1.7e-08, "cross_section_cm²": {"150 K": 4.4e-15, "450 K": 1.9e-15}, "its_activation_energy_near_300_K_eV": -0.02}}, "agreement_between_methods": {"the_level_lies": {"in the gap's lower half": "HSE06, DD-r²SCAN and HISS", "in the gap's upper half": "r²SCAN"}, "the_lower_barrier_on_the_curves_is": {"the hole's": "HSE06, DD-r²SCAN and HISS", "neither, within 0.05 eV or both too high": "r²SCAN"}, "the_electron's_capture_is": {"inverted": "HSE06, DD-r²SCAN, HISS and r²SCAN"}, "the_hole's_capture_is": {"inverted": "HSE06, DD-r²SCAN, HISS and r²SCAN"}, "range_of_λ_among_the_hybrids_as_percent_of_its_mean": 17}, "atoms_in_HSE06": {"orbital_that_takes_the_carrier": "By Löwdin's projections at x = 0.5 and one k-point, which can make like atoms differ, it has 45% on Co1 (mostly d), 15% on O1 (mostly p), 10% on O6 (mostly p), 9% on O3 (mostly p) and 7% on O5 (mostly p), and 2% on the half of the atoms that is furthest from the defect.", "bonds_and_near_distances_that_change_most_Å_from_0_to_-1": ["O1–Ti2 2.114 → 1.836", "O1–Co1 1.847 → 2.055", "Ti2–O8 1.851 → 2.009", "Ti3–O8 2.078 → 1.927", "O6–Co1 1.947 → 2.076", "Ti1–O2 2.087 → 1.966"], "columns": "atom | place at x = 0, in Å from the defect's middle | move to x = 1, in Å | moments at x = 0 and 1, in μB | Bader charges likewise", "nearest_atoms": ["Co1 | 0.00 0.00 0.00 | -0.01 0.01 0.01 | 1.05 1.85 | 1.74 1.65", "O1 | 0.01 -0.04 1.85 | 0.02 -0.04 0.21 | -0.01 0.07 | -1.24 -1.31", "O2 | -1.27 1.35 -0.01 | -0.05 0.05 0.04 | 0.01 -0.01 | -1.25 -1.30", "O3 | -1.35 -1.31 -0.06 | -0.03 -0.01 -0.02 | -0.03 -0.01 | -1.25 -1.30", "O4 | 1.34 -1.36 -0.06 | 0.00 -0.03 0.00 | 0.01 0.00 | -1.27 -1.30", "O5 | 1.41 1.34 0.02 | 0.00 0.00 0.03 | -0.02 -0.01 | -1.27 -1.29", "O6 | 0.02 0.04 -1.95 | 0.01 0.06 -0.12 | 0.00 0.06 | -1.27 -1.30", "Sr1 | 2.70 0.00 -1.91 | 0.01 -0.01 -0.02 | 0.00 0.00 | 1.64 1.64", "Sr2 | -0.03 -2.72 -1.89 | 0.00 0.00 -0.02 | 0.00 0.00 | 1.64 1.64", "Sr3 | 2.68 0.00 1.96 | 0.02 0.00 0.01 | 0.00 0.00 | 1.64 1.64", "Sr4 | -2.74 0.00 -1.88 | -0.01 -0.01 -0.01 | 0.00 0.00 | 1.64 1.64", "Sr5 | -0.03 -2.70 1.94 | 0.00 -0.02 0.01 | 0.00 0.00 | 1.64 1.64", "Sr6 | -0.04 2.70 1.94 | 0.01 0.01 0.02 | 0.00 0.00 | 1.64 1.64", "Sr7 | -2.71 0.00 1.93 | -0.04 0.00 0.02 | 0.00 0.00 | 1.64 1.64", "Ti1 | -2.81 2.76 0.04 | 0.04 -0.04 0.01 | 0.00 0.00 | 2.39 2.40", "Ti2 | -0.04 0.00 3.96 | 0.00 0.00 -0.07 | 0.00 0.02 | 2.39 2.39", "O7 | -1.30 -1.41 3.91 | 0.00 -0.02 0.10 | 0.00 0.00 | -1.35 -1.35", "Ti3 | -0.05 0.00 7.88 | -0.01 0.01 -0.07 | 0.00 0.00 | 2.40 2.40", "O8 | 0.03 0.07 5.81 | 0.03 0.02 0.09 | 0.00 0.00 | -1.33 -1.36"]}, "curves_in_HSE06": {"columns": "x | Q in u½Å | the cell's energy in eV above its own minimum, of Co_Ti(0) | of Co_Ti(-1). Brackets mark a point that the curve leaves out, as one charge's electrons are changing their state there or before it, and a dash one that wasn't obtained.", "points": ["-1.45 | -3.26 | 2.646 | –", "-1.13 | -2.54 | 1.440 | (3.822)", "-0.81 | -1.82 | 0.654 | 2.647", "-0.43 | -0.96 | 0.160 | 1.647", "0.00 | 0.00 | 0.000 | 0.845", "0.25 | 0.56 | 0.048 | 0.496", "0.50 | 1.12 | 0.188 | 0.235", "0.75 | 1.68 | 0.423 | 0.066", "1.00 | 2.24 | 0.763 | 0.000", "1.37 | 3.08 | 1.500 | 0.177", "1.67 | 3.76 | (1.814) | 0.638", "1.96 | 4.40 | – | 1.445", "2.23 | 5.01 | – | 2.651"]}, "host_crystal": {"primitive_cell_Å": ["-5.5178 0.0000 0.0000", "0.0000 -5.5178 0.0000", "2.7589 2.7589 3.9129"], "supercell_matrix": [[-2, 1, 0], [-1, -1, 1], [2, 1, 3]], "nearest_image_Å": 12.3, "means_over_directions_in_r²SCAN": {"optical_permittivity": 5.65, "static_permittivity": 335.0, "mean_longitudinal_optical_phonon_meV": 91}, "masses_of_one_band_and_valley_in_HSE06": {"electron": {"density_of_states": 1.0, "harmonic_mean": 0.59}, "hole": {"density_of_states": 3.2, "harmonic_mean": 1.2}}}, "notes_on_the_results": {"notes_with_values_in_HSE06_unless_they_name_another_method": ["In the search for starts Co_Ti(0) had another spin within 0.1 eV, so its spin is undecided.", "This Co_Ti(-1) lies 0.41 eV above the lowest that was found at that charge, which has a net spin of 4 μB against this one's 2. The level between the two charges' lowest states is at 0.72 eV from the valence band's edge.", "At its own structure Co_Ti(-1) has a lower electronic state than the one whose values are given: by 0.22 eV in HSE06 (net spin 4 μB), 0.41 eV in DD-r²SCAN (net spin 4 μB), 0.25 eV in HISS (net spin 4 μB) and 0.34 eV in r²SCAN (net spin 0 μB).", "At the other charge's structure Co_Ti(-1) has a lower electronic state than the one whose values are given: by 0.58 eV in HSE06 (net spin 0 μB), 0.70 eV in DD-r²SCAN (net spin 0 μB), 0.75 eV in HISS (net spin 0 μB) and 0.77 eV in r²SCAN (net spin 0 μB).", "One carrier changes the net spin by only 1 μB, so no single capture joins the two charges' lowest states.", "In r²SCAN the carrier changes its orbital on the defect between the minima. The curves keep to one orbital, so barriers beyond that change are less sure.", "In the search for starts, HSE06's perfect cell of this host gained energy by distorting, and a defect's two charges may take unequal parts of that gain."]}, "run_times": ["HSE06 relaxation and search for lower electronic states in our DFT code, 4 runs (130 atoms): 55 to 112 s each on one H100.", "HSE06 in our DFT code: both charges' relaxations, the points of both curves, and the searches for lower electronic states (130 atoms): 687 s on one H100.", "HSE06 relaxation of the perfect supercell, and band edges in the primitive cell, in our DFT code (130 atoms): 22 s on one H100.", "HSE06 electron–phonon couplings with the band edges in our DFT code (130 atoms): 219 s on one H100.", "DD-r²SCAN in our DFT code: both charges' relaxations, the points of both curves, and the searches for lower electronic states (130 atoms): 597 s on one H100.", "DD-r²SCAN relaxation of the perfect supercell, and band edges in the primitive cell, in our DFT code (130 atoms): 32 s on one H100.", "HISS in our DFT code: both charges' relaxations, the points of both curves, and the searches for lower electronic states (130 atoms): 704 s on one H100.", "HISS relaxation of the perfect supercell, and band edges in the primitive cell, in our DFT code (130 atoms): 38 s on one H100.", "r²SCAN in our DFT code: both charges' relaxations, the points of both curves, and the searches for lower electronic states (130 atoms): 2,355 s on 32 vCPUs (AMD EPYC 9755).", "r²SCAN relaxation of the perfect supercell, and band edges in the primitive cell, in our DFT code (130 atoms): 18 s on 32 vCPUs (Intel Xeon)."]}